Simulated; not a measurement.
{"formula": "KTl2CeCl6", "space_group": "P2_1/c", "property": "magnetic ground state among collinear orders", "method": {"name": "r²SCAN+U (U = 1 eV on Ce)", "program": "dft", "known_error": "On oxides and halides of Ce and uranium we have tested it on only two measured magnets, which are too few to give its error."}, "notes": ["The moments are spins alone, and a site's is that within a sphere whose radius is about 0.4 of its atom's shortest bond.", "The values with spin–orbit coupling rest on a further run, with no atom moved and the spins started along c. All the others leave it out. A small change in Ce's spin doesn't show that the coupling matters little.", "This is the lowest state found from seven collinear starts.", "The electrons with a U may settle in several states, and this is the lowest that a search found in this cell. The moment on Ce is the spin alone, without the orbital moment, which opposes the spin and is usually larger.", "In our tests on UO₂, CeO₂ and CeF₃, the gap in r²SCAN+U was about 1 to 3 eV too narrow (against the measured gaps in Chen and Kaltsoyannis, J. Phys. Chem. C 126, 11426, 2022; Lukens et al., Chemical Science, 2023; and Itoh et al., Journal of Luminescence, 2009)."], "caution": "Some of these results are doubtful; see the notes after them.", "structure": {"cell": {"a": 7.443, "b": 8.206, "c": 12.775, "beta": 122.27}, "sites": [["K", "2a", 0, 0, 0], ["Tl", "4e", 0.2074, 0.0765, 0.7368], ["Ce", "2d", 0.5, 0, 0.5], ["Cl", "4e", 0.1438, 0.1699, 0.4541], ["Cl", "4e", 0.2566, 0.7182, 0.423], ["Cl", "4e", 0.3978, 0.0604, 0.2611]], "relaxed_in": "r²SCAN+U (U = 1 eV on Ce)", "starting_structure": "a calculated one from the Alexandria database"}, "values": {"magnetic_order": "ferromagnetic", "kind_of_order_is_decided_in_this_method": false, "net_moment_μB_per_formula_unit": 1.0, "magnetisation_T": 0.035, "site_moments_μB": {"Ce": 0.99}, "with_spin_orbit": {"sizes_of_spin_moments_μB": {"Ce": 0.98}, "net_spin_moment_μB_per_formula_unit": 0.99}, "without_it_on_the_same_k_points": {"sizes_of_spin_moments_μB": {"Ce": 0.99}, "net_spin_moment_μB_per_formula_unit": 1.0}}, "ground_state": {"method": "r²SCAN+U", "program": "dft", "energy_above_hull_meV_per_atom": 26}, "notes_on_the_results": {"notes": ["The magnetic order is undecided, since the lowest states are too close to rank with confidence. One of them has opposed spins and no net moment, and the values are for another. The spins lie 7.4 Å or more apart and hardly couple, so they would be paramagnetic at all but the lowest temperatures."]}}